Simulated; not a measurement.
{"formula": "GeTe", "space_group": "R3m", "property": "point defect", "of": {"defect": "S on Te's site"}, "method": {"name": "DD-RSH-CAM supercell at one k-point, with the atoms relaxed from where r²SCAN+rVV10 left them after a search in PBEsol, and corrected for its size, with r²SCAN+rVV10's changes of energy in a larger supercell of 100 atoms", "program": "VASP 6.6.1, with our DFT code for the band gap and the permittivities, and pydefect 0.10.1 for the correction", "known_error": "This sort of defect wasn't checked systematically, but donors' levels deeper than 0.1 eV were 0.4 eV from measured ones on average, and anion vacancies' 0.2 eV; those tests had no larger supercell and no relaxation in the hybrid. This method failed a later check on impurities in Ge, which was that check's only host with a gap under 1 eV. It missed 3 of 7 measured levels, and we allowed at most a fifth. With each missed one put at a band edge, it was off by 30% of the gap on average, and a guess of mid-gap by 38%. That leaves out 23 more, which it hadn't settled or hadn't been run for."}, "notes": ["Charges from +2 to −2 were calculated, in a supercell of 50 atoms whose images lie 10.8 Å apart. There, at one mean-value k-point, away from Γ, VASP relaxed 24 defect structures with PBEsol, and then, with r²SCAN+rVV10, the best at each charge that the defect held. A relaxation stops, often at its first step in the second functional, once it is predicted to gain under 4 meV more in the first or 8 meV in the second, and that gain is counted. One that runs out of steps may have up to 50 meV left. The size correction (after Kumagai and Oba) uses a static permittivity of 39 to 104 by axis.", "An electron that might trap itself beside it wasn't sought. Only the nearest neighbours are listed, so longer bonds may be left out.", "The remaining notes are on the crystal's structure and ground state.", "A real form can lie above another if it is made at high pressure or temperature. DFT can also misrank two forms, as r²SCAN puts rutile above anatase, and hcp Co above bcc.", "Without spin–orbit coupling, a narrow gap in r²SCAN+rVV10 of a compound of Sb, Te, Hg or Tl can be too wide as well as too narrow."], "caution": "The crystal's structure or ground state is in some doubt; see the notes after the results.", "values": {"host_band_gap_eV": 0.56, "stable_charges": [0], "transition_levels": []}, "structure": {"cell": {"a": 4.172, "c": 10.81}, "sites": [["Ge", "3a", 0, 0, 0], ["Te", "3a", 0, 0, 0.4677]], "relaxed_in": "r²SCAN+rVV10", "starting_structure": "a calculated one from the Materials Project"}, "ground_state": {"method": "r²SCAN+rVV10", "program": "our DFT code", "energy_above_hull_meV_per_atom": 24, "magnetic_order": "none"}, "notes_on_the_results": {"notes": ["VASP then relaxed the perfect cell and three of the defect's structures in DD-RSH-CAM, on the same lattice but without dispersion forces. The perfect cell's atoms moved by up to 0.01 Å, which gained 0.01 eV, and the defect's structures were given the same moves beforehand. The valence-band top is the perfect cell's highest level, moved by r²SCAN's step from its k-point to the true top, and the gap of 0.6 eV is DD-RSH-CAM's by our DFT code. These values leave out spin–orbit coupling, which narrows the ground state's gap by 0.08 eV. DD-RSH-CAM's share of exact exchange falls from 100% at short range to 3% at long range, which is the inverse of the crystal's electronic permittivity, and is half way between at 0.4 Å.", "With r²SCAN+rVV10, VASP also relaxed the states that are stable or nearly so in a larger supercell, of 100 atoms whose images lie 14.0 Å apart, and corrected them likewise. That changed their energies by −0.14 eV at 0 and −0.02 eV at −1. DD-RSH-CAM wasn't run in that cell, and its energies at those charges are given the same changes.", "The defect is neutral at every Fermi level, with no level found in the gap. No positive state was found to be stable in the gap. No negative state was found to be stable in the gap (though the crossing (0/−1) lies only 0.43 eV inside the conduction band).", "Counting from the valence-band top, the study from r²SCAN+rVV10's energies, in HSE06's gap of 0.7 eV, has no level in the gap.", "At a charge of 0, it has 3 Ge at 2.47 to 2.51 Å, where Te had 6 Ge at 2.81 to 3.23 Å (of which 3 Ge are now 3.44 to 3.47 Å away), and lies 0.3 Å off the site.", "At a charge of −2 it can rearrange, but the best such structure that was found misses being stable by 0.64 eV where it comes nearest: it has 5 Ge at 2.45 to 3.26 Å, where Te had 6 Ge at 2.81 to 3.23 Å (of which 1 Ge is now 3.29 Å away), and lies 0.4 Å off the site.", "The defect's own relaxation in DD-RSH-CAM gained 0.00 eV at 0, 0.01 eV at −1 and 0.02 eV at −2.", "The functionals r²SCAN+rVV10, HSE06 and DD-RSH-CAM agree that this defect stays neutral, with no donor or acceptor level. These results aren't independent: each hybrid starts from r²SCAN+rVV10's structures and spins and tries no other charge, and r²SCAN+rVV10 takes HSE06's band edges.", "The remaining notes are on the crystal's structure and ground state.", "The crystal lies 24 meV per atom above another structure of this formula, one from Alexandria in space group R-3m, whose strongest bonds, judged by their lengths, form layers."]}, "run_times": {"this_property": ["Our DFT code, r²SCAN DFPT permittivity and Born charges with their ground state (2 atoms, 9×9×9 k-mesh, 18×18×18 k-mesh for the density and further k-points of its own for the field's response): 2.1 min on 4 vCPUs (Intel Xeon 6975P-C).", "Our DFT code, RPA@r²SCAN dielectric matrix at one q-point with its ground state (2 atoms, 2×2×2 k-mesh, 488 empty bands, 150 eV screening cutoff): 3 s on 4 vCPUs (AMD EPYC).", "Our DFT code, DD-RSH-CAM single point (2 atoms, 7×7×7 k-mesh): 14 s on 16 vCPUs (AMD EPYC).", "Our DFT code, DD-RSH-CAM's screened stand-in single point with band energies (2 atoms, 7×7×7 k-mesh, bands at 8 k-points): 44 s on 16 vCPUs (AMD EPYC).", "Our DFT code, r²SCAN single point, 2 runs (2 atoms): 4 s (9×9×9 k-mesh) and 7 s (196 k-points) on 4 vCPUs (Intel Xeon).", "Our DFT code, r²SCAN single point with band energies, 4 runs (2 atoms): from 4 s (432 k-points, bands at 45 k-points) to 12 s (432 k-points, bands at 249 k-points) on 4 vCPUs, summing to 24 s.", "Our DFT code, HSE06 single point with band energies (2 atoms, 7×7×7 k-mesh, bands at 8 k-points): 24 s on 16 vCPUs (AMD EPYC).", "Our DFT code, r²SCAN DFPT Γ-point phonons, permittivity and Born charges with their ground state (2 atoms, 9×9×9 k-mesh, 18×18×18 k-mesh for the density and further k-points of its own for the field's response): 2.0 min on 4 vCPUs (AMD EPYC).", "pydefect, finite-size charge corrections, 26 runs: 2 to 3 s each on 4 vCPUs (AMD EPYC), summing to 62 s.", "Its runs, timed or not, include those on the perfect crystal, and the semilocal search for the defect's structures."]}}